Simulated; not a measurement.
{"formula": "La3YAl8", "space_group": "P3m1", "property": "optical response and colour of a metal", "method": {"name": "r²SCAN", "program": "dft", "known_error": "In our tests on 21 metals, its reflectance near 633 nm missed the measured one by 4 percentage points in the median, but by 19 to 28 in copper, TiN and AuAl₂, and in an earlier test by 38 in VN."}, "notes": ["The spectrum is that of independent particles, without local fields or spin–orbit coupling. The free electrons' damping isn't calculated, but taken as 0.1 eV. The transitions between bands are smeared by 0.1 eV, and their lifetimes, which would smooth peaks and dips, are left out.", "A reflectance is a flat surface's at normal incidence, and the colour is that of its mirror reflection in daylight. They and ε are means over polarisations. The film is free-standing and has that mean ε, and the sunlight is AM1.5G. The sphere is far smaller than the wavelength, and a value for a range is a mean over photon energy. The dip is the lowest clear local minimum from 390 to 750 nm, and its place is only rough.", "r²SCAN misplaces the f levels of La, so the transitions from or to them are unreliable.", "The lowest plasmon is taken as the first energy at which ε₁ rises through zero with an ε₂ under 2, or under 5 if that zero is sharp. The strongest peak of energy loss can lie far higher. Over 8 eV ε₁ often grazes zero, so the plasmon can be many eV wide, and another zero could have counted. Its energy hasn't been tested against measurement."], "structure": {"cell": {"a": 5.692, "c": 9.388}, "sites": [["La", "1a", 0, 0, 0], ["La", "1a", 0, 0, 0.3583], ["La", "1b", "1/3", "2/3", 0.4937], ["Y", "1b", "1/3", "2/3", 0.8612], ["Al", "1c", "2/3", "1/3", 0.4328], ["Al", "1c", "2/3", "1/3", 0.9282], ["Al", "3d", 0.4962, 0.5038, 0.1748], ["Al", "3d", 0.8368, 0.1632, 0.6844]], "relaxed_in": "r²SCAN", "starting_structure": "a calculated one from the Alexandria database"}, "values": {"unscreened_plasma_energy_of_free_electrons_eV": 3.34, "least_unscreened_plasma_energy_over_polarisations_eV": 3.23, "polarisation_of_plasmon_and_onset": "none, as they are those of the mean ε", "lowest_plasmon_eV": 13.34, "interband_onset_eV": null, "reflectance_percent": {"450 nm": 63, "550 nm": 61, "633 nm": 62, "650 nm": 61}, "permittivity_at_633_nm": {"ε1": -2.3, "ε2": 31}, "dip_in_reflectance": {"wavelength_nm": 740, "reflectance_percent": 59}, "interband_ε2": {"0.5 eV": 80, "0.75 eV": 48, "1 eV": 40, "1.25 eV": 33, "1.5 eV": 31, "2 eV": 30, "3 eV": 16, "5 eV": 7.9}, "plasmonic_quality_−ε1/ε2_at_633_nm": 0.07, "colour_CIELAB": {"L*": 83, "a*": 0, "b*": -1, "C*": 1}, "sunlight_absorbed_by_an_opaque_piece_percent": 37, "daylight_through_a_10_nm_film_percent": 15, "width_of_hyperbolic_range_eV": 0.0, "absorption_of_a_small_sphere_in_water_um2_per_um3": {"400 to 700 nm": 12, "700 to 1350 nm": 4.2}, "mean_interband_ε2_from_800_to_2500_nm": 43}, "ground_state": {"method": "r²SCAN", "program": "dft", "energy_above_hull_meV_per_atom": 31, "magnetic_order": "none"}, "notes_on_the_results": {"notes": ["The free electrons' plasma energy is 3.34 eV (3.2 across c and 3.5 along c). The mean ε₁ first rises through zero at 1.22 eV, but with an ε₂ of 33 that is too damped to count as a plasmon. The lowest zero that is sharp, or has little loss, is the plasmon at 13.34 eV.", "The mean ε₂ of the transitions between bands is already over 1 at 0.3 eV, the lowest energy that is looked at, so no onset is given. A clear window, in which it stays under 1 just above the plasmon, is looked for only where the plasmon lies under 5 eV.", "The absorption of a small sphere of it in water has no strong, clear peak between 0.5 and 5 eV, but rises to 66 μm² per μm³ by 5 eV. The sphere's plasmon needs ε₁ near −3.5 and a small ε₂.", "From 1.12 eV to 1.90 eV, ε₁ is negative for one polarisation and positive for another, and that is the widest of several such stretches. But to count as hyperbolic it has to be larger in size than ε₂ in both, and no such range is 0.05 eV wide. Within that stretch it comes nearest at 1.54 eV, where ε is 4.5 + 31i across c and −4.5 + 31i along c."]}, "run_times": {"this_property": ["r²SCAN single point with independent-particle optics (12 atoms, 288 k-points, 152 bands, k·p interpolation between the k-points): 2.0 min on 4 vCPUs (AMD EPYC)."]}}